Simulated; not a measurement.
{"film": "amorphous silicon oxycarbide with 9% C and no H", "gas": "H₂", "bond": "Si–C", "reaction": "Si–C + H₂ → Si–H + H–C", "method": "Plane-wave PAW DFT in VASP 6.6.1, at Γ, in fixed periodic cells with one molecule and no spin. The learned potential PET-MAD, with D3(BJ), proposed paths from each bond's roomiest sides, chose the bonds that DFT repeats, and chose the optimiser's steps. r²SCAN+rVV10 converged every minimum and saddle on its own forces at 400 eV, and relaxed down both sides of each saddle. Vibrations, and the energies that an outcome or a doubt quotes, are also at those settings. The other energies are single points at those structures, at 600 eV and with harder PAW datasets for most non-metals, in r²SCAN+rVV10, r²SCAN, rev-vdW-DF2 and PBE0-D3(BJ), of which the last three may prefer other structures. The top and the products were also tried as a triplet and with opposed spins, in r²SCAN+rVV10.", "cells": "The film is modelled by 5 periodic cells, with no surface, which were chosen from 12 for a low energy and a wide gap. Each was built from chosen groups, with no dangling bond, by Wooten, Winer and Weaire's bond switching on our own rough springs, at a chosen 2.3 g/cm³, so its chemistry is assumed, and a deposited film has more defects. The learned potential PET-MAD-S 1.6 then relaxed each, with or without a brief anneal, and kept whichever of 50 or more local disturbances lowered it, and r²SCAN+rVV10 relaxed it to zero stress. This record uses 3 of them, with their atoms relaxed again in VASP.", "atoms_in_a_cell": {"Si": 42, "C": 10, "O": 64}, "check_against_measurements": "These reactions missed our check against the literature, which is thin, and covers only H₂O and H₂ at Si–O, Ge–O, Si–Si and Si–N. With zero-point energies, r²SCAN+rVV10's lowest energies of reaction were 0.5 to 1.6 eV under four measured enthalpies, in silica, a sodium silicate and amorphous silicon, with one sign right. That mean error of 1.1 eV, or 530% of their size, misses both our first mark of 35% and the looser 0.3 eV that replaced it. Looking afterwards, we found each measured value between our lowest and typical ones, so these quickly made cells' most strained bonds are probably weaker than those that such measurements see. Only two of three measured orders were right, as H₂ came out harder to free from silicon than from its nitride. Two barriers met their mark of 25% on average, which says little: H₂'s release from silicon was 36% too high, and SiO₂'s typical barrier for H₂O matched a value that a model only extrapolates from the growth of cracks.", "known_errors": "In 14 such reactions of small molecules, all four functionals put the top too low against CCSD(T), by 0.16 to 0.23 eV on average (12 to 18%). So their agreement doesn't bound the error, and a rate may be 10³ to 10⁴ times too high at 25 °C, though tunnelling would raise the true one. Their energies of reaction were 0.03 to 0.05 eV off (4 to 8%). At 26 bonds in films, none of them a sulphide or selenide, our second DFT code agreed in r²SCAN+rVV10 to about 0.01 eV (1 to 2%). So did a 2×2×2 mesh, but for In₂O₃ and silicon's Si–Si, where it was 0.05 to 0.08 eV higher (3 to 13%). The search can miss the molecule's lowest pose near a bond, which leaves a barrier too low. The rest is by the learned potential. In a cell twice as wide, tops moved by 0.05 eV on average (3%) and products by 0.08 eV (13%), mostly down. The choice of random bonds leaves a typical value unsure by about 0.2 eV (11% of a top, and 27% of an energy of reaction), and a lowest value depends on these cells' few most strained bonds. In eight cases of silicon's compounds with no metal, a search with twice the effort moved no lowest or median top or energy of reaction by over 0.07 eV (7% of their mean size).", "definitions": "The molecule H–Y splits across one of the film's bonds M–X, to give M–Y and X–H. Here M is Si, X is C, and Y is the molecule's other H. Energies over the free gas include the strain of making room in a cell of fixed volume, which a surface would spare, and which can outweigh the bonds' own energies in a dense film or for a large molecule. The molecule reacts alone, inside the film. A second molecule, a surface, a charge or a radical can lower the barrier greatly. Other reactions, as where H goes to an atom that isn't bonded to M, weren't searched, and may be easier or end lower. These products too may lie lower once they have moved further apart. The top is the path's highest saddle, and the barrier counts from the lowest minimum found before it, which is usually the intact molecule near the bond or bound to M. Its way through the film to that minimum isn't included, and may be the slower step. The potential also proposed other forms of the molecule and of the products near the path's two ends, and the ways between those and the path weren't followed. The energy of reaction is that of the products' lowest form found. Where the film relaxed lower once the gas was taken away, energies count from that. Rates are for one bond, by harmonic transition-state theory, with no tunnelling or back reaction. Only the molecule, M, X and X's own H vibrate, none more softly than 60 cm⁻¹. A prefactor goes with the barrier as given, and so holds the zero-point term. The rate at 1 bar is the rate once there times the chance that a molecule is there, in equilibrium with an ideal gas, and free energies have each gas at 1 bar. The film needn't last at these temperatures.", "search": "The cells have 120 such bonds. The potential searched 24 at random, and 24 more whose tops or products were their cell's lowest in a quicker look at the rest. At the random ones it found a saddle at 20, products that didn't last at 2 and other bonds reacting too or instead at 2. Those counts aren't DFT's.", "summary_eV": {"the lowest top over the free gas": {"r²SCAN+rVV10": 1.45, "r²SCAN": 1.55, "rev-vdW-DF2": 1.49, "PBE0-D3(BJ)": 1.44}, "the barrier at the bond with the lowest top": {"r²SCAN+rVV10": 1.56, "r²SCAN": 1.58, "rev-vdW-DF2": 1.62, "PBE0-D3(BJ)": 1.57}, "the lowest energy of reaction": {"r²SCAN+rVV10": -1.3, "r²SCAN": -1.23, "rev-vdW-DF2": -1.04, "PBE0-D3(BJ)": -1.39}, "a typical top over the free gas": {"r²SCAN+rVV10": 3.07, "r²SCAN": 3.17, "rev-vdW-DF2": 3.11, "PBE0-D3(BJ)": 3.04, "note": "It's over 3 bonds."}, "a typical barrier": {"r²SCAN+rVV10": 2.55, "r²SCAN": 2.55, "rev-vdW-DF2": 2.56, "PBE0-D3(BJ)": 2.57, "note": "It's over 3 bonds."}, "a typical energy of reaction": {"r²SCAN+rVV10": 1.12, "r²SCAN": 1.21, "rev-vdW-DF2": 1.21, "PBE0-D3(BJ)": 1.04, "note": "It's over 3 bonds."}}, "methods_agree_on": {"the sign of the lowest energy of reaction": true, "the sign of a typical energy of reaction": true, "the order of the bonds' tops": true, "the order of their energies of reaction": true}, "bonds": [{"cell": 1, "atoms_M_and_X": [6, 43], "chosen_for": "being typical", "outcome": "The path has one saddle.", "over_the_free_gas_and_the_bare_film_eV": {"before the top": {"r²SCAN+rVV10": -0.13, "r²SCAN": -0.04, "rev-vdW-DF2": -0.15, "PBE0-D3(BJ)": -0.15}, "top": {"r²SCAN+rVV10": 3.11, "r²SCAN": 3.22, "rev-vdW-DF2": 3.17, "PBE0-D3(BJ)": 3.1}, "products": {"r²SCAN+rVV10": 1.54, "r²SCAN": 1.65, "rev-vdW-DF2": 1.66, "PBE0-D3(BJ)": 1.45}}, "barrier_eV": {"r²SCAN+rVV10": 3.24, "r²SCAN": 3.26, "rev-vdW-DF2": 3.32, "PBE0-D3(BJ)": 3.26}, "r²SCAN+rVV10": {"zero-point_energies_to_add_eV": {"before the top": 0.03, "top": 0.13, "products": 0.3}, "top's_imaginary_wavenumber_with_the_rest_of_the_film_held_per_cm": 1083, "bare_film": {"M's_neighbours_Å": "O 1.62, O 1.63, O 1.64, C 1.89", "X's_neighbours_Å": "Si 1.87, Si 1.89, Si 1.92, Si 1.94", "angles_at_X_from_M_degrees": [107, 114, 117], "distances_Å": {"M–X": 1.89}, "Bader_charges": {"M": 3.14, "X": -2.74}, "gap_at_Γ_eV": {"r²SCAN+rVV10": 5.45, "PBE0-D3(BJ)": 7.16}}, "before the top": {"distances_Å": {"M–X": 1.89, "M–Y": 3.76, "Y–H": 0.75, "X–H": 4.32}, "Bader_charges": {"M": 3.14, "X": -2.74, "Y": -0.01, "H": 0.02}, "Y's_neighbours_Å": "H 0.75", "gap_at_Γ_eV": {"r²SCAN+rVV10": 5.48, "PBE0-D3(BJ)": 7.19}}, "top": {"distances_Å": {"M–X": 2.34, "M–Y": 1.65, "Y–H": 1.07, "X–H": 1.33}, "Bader_charges": {"M": 3.16, "X": -2.44, "Y": -0.48, "H": 0.11}, "other_bonds_changed": {"made": {"Si(M)–H(H)": 1}}, "gap_at_Γ_eV": {"r²SCAN+rVV10": 4.73, "PBE0-D3(BJ)": 6.34}}, "products": {"distances_Å": {"M–X": 3.08, "M–Y": 1.46, "Y–H": 1.67, "X–H": 1.07}, "Bader_charges": {"M": 3.12, "X": -2.16, "Y": -0.66, "H": 0.04}, "Y's_neighbours_Å": "Si 1.46", "gap_at_Γ_eV": {"r²SCAN+rVV10": 5.59, "PBE0-D3(BJ)": 7.3}}, "atoms_about_M_at_the_top_Å": "Si(M) 0.00 0.00 0.00; O 0.47 -1.55 0.03; O -0.04 0.77 -1.43; O 1.22 0.89 0.66; H(H) -1.49 -0.19 0.69; H(Y) -1.58 -0.29 -0.38; C(X) -1.21 -0.21 1.99; Si -0.90 1.78 -2.33; Si 0.01 -0.47 3.39; O -2.63 1.93 1.08; O -1.27 -2.88 1.40; O 1.38 0.36 3.15; Si -2.37 -1.75 1.86; Si -2.10 1.33 2.47; O -1.20 2.36 3.35; O -3.78 -1.87 0.95; O -0.64 0.21 4.71; O -3.08 -1.58 3.33; O -3.41 1.06 3.39", "rates": {"25 °C": {"log10_prefactor_per_s": 8.9, "log10_rate_once_there_per_s": -45.9, "log10_rate_at_1_bar_per_s": -47.3, "its_range_over_the_methods": [-49.1, -47.2], "free_energy_of_reaction_eV": 2.15}, "400 °C": {"log10_prefactor_per_s": 9.0, "log10_rate_once_there_per_s": -15.3, "log10_rate_at_1_bar_per_s": -17.4, "its_range_over_the_methods": [-18.2, -17.3], "free_energy_of_reaction_eV": 2.67}, "900 °C": {"log10_prefactor_per_s": 8.8, "log10_rate_once_there_per_s": -5.1, "log10_rate_at_1_bar_per_s": -7.3, "its_range_over_the_methods": [-7.7, -7.2], "free_energy_of_reaction_eV": 3.37}}}}, {"cell": 2, "atoms_M_and_X": [13, 51], "chosen_for": "being typical", "outcome": "The path has one saddle. The barrier counts from another minimum of the molecule's, which lies 0.56 eV under the path's start. The products' lowest form is 1.71 eV under the path's own end.", "over_the_free_gas_and_the_bare_film_eV": {"before the top": {"r²SCAN+rVV10": 0.23, "r²SCAN": 0.34, "rev-vdW-DF2": 0.29, "PBE0-D3(BJ)": 0.22}, "top": {"r²SCAN+rVV10": 3.06, "r²SCAN": 3.16, "rev-vdW-DF2": 3.12, "PBE0-D3(BJ)": 3.02}, "products": {"r²SCAN+rVV10": 0.66, "r²SCAN": 0.76, "rev-vdW-DF2": 0.73, "PBE0-D3(BJ)": 0.57}}, "barrier_eV": {"r²SCAN+rVV10": 2.84, "r²SCAN": 2.83, "rev-vdW-DF2": 2.83, "PBE0-D3(BJ)": 2.81}, "r²SCAN+rVV10": {"zero-point_energies_to_add_eV": {"before the top": 0.12, "top": 0.16, "products": 0.28}, "top's_imaginary_wavenumber_with_the_rest_of_the_film_held_per_cm": 1183, "bare_film": {"M's_neighbours_Å": "O 1.60, O 1.64, C 1.87, C 1.89", "X's_neighbours_Å": "Si 1.89, Si 1.96, Si 1.96, Si 1.97", "angles_at_X_from_M_degrees": [84, 103, 112], "distances_Å": {"M–X": 1.89}, "Bader_charges": {"M": 3.01, "X": -2.68}, "gap_at_Γ_eV": {"r²SCAN+rVV10": 5.29, "PBE0-D3(BJ)": 6.84}}, "before the top": {"distances_Å": {"M–X": 1.88, "M–Y": 3.19, "Y–H": 0.74, "X–H": 4.57}, "Bader_charges": {"M": 3.02, "X": -2.69, "Y": 0.0, "H": 0.0}, "Y's_neighbours_Å": "H 0.74", "gap_at_Γ_eV": {"r²SCAN+rVV10": 5.28, "PBE0-D3(BJ)": 6.83}}, "top": {"distances_Å": {"M–X": 2.35, "M–Y": 1.61, "Y–H": 1.07, "X–H": 1.36}, "Bader_charges": {"M": 3.03, "X": -2.37, "Y": -0.46, "H": 0.05}, "other_bonds_changed": {"made": {"Si(M)–H(H)": 1}}, "gap_at_Γ_eV": {"r²SCAN+rVV10": 4.4, "PBE0-D3(BJ)": 5.86}}, "products": {"distances_Å": {"M–X": 2.87, "M–Y": 1.46, "Y–H": 3.34, "X–H": 1.11}, "Bader_charges": {"M": 2.98, "X": -2.02, "Y": -0.67, "H": 0.06}, "Y's_neighbours_Å": "Si 1.46", "gap_at_Γ_eV": {"r²SCAN+rVV10": 5.25, "PBE0-D3(BJ)": 6.8}}, "atoms_about_M_at_the_top_Å": "Si(M) 0.00 0.00 0.00; O -1.15 0.98 0.47; O 0.62 0.84 -1.22; H(Y) -0.83 -0.68 -1.20; H(H) -0.78 -1.37 -0.38; C 1.46 -0.25 1.21; C(X) -0.56 -2.17 0.70; Si 1.75 1.93 -0.89; Si 2.65 -0.73 -0.22; Si 0.75 -1.82 2.01; Si -2.33 0.69 1.49; C 1.85 -1.91 -1.52; Si 0.47 -3.02 -0.78; Si -2.47 -2.21 0.75; O -0.09 -0.69 -3.41; O -3.25 -0.58 -1.88; O -0.63 -3.30 -1.95; O 1.87 -3.01 1.85; O -2.86 -3.07 -0.59", "rates": {"25 °C": {"log10_prefactor_per_s": 11.5, "log10_rate_once_there_per_s": -36.4, "log10_rate_at_1_bar_per_s": -47.0, "its_range_over_the_methods": [-48.7, -46.3], "free_energy_of_reaction_eV": 1.25}, "400 °C": {"log10_prefactor_per_s": 11.5, "log10_rate_once_there_per_s": -9.7, "log10_rate_at_1_bar_per_s": -17.3, "its_range_over_the_methods": [-18.0, -17.0], "free_energy_of_reaction_eV": 1.76}, "900 °C": {"log10_prefactor_per_s": 11.4, "log10_rate_once_there_per_s": -0.8, "log10_rate_at_1_bar_per_s": -7.2, "its_range_over_the_methods": [-7.7, -7.1], "free_energy_of_reaction_eV": 2.46}}}}, {"cell": 3, "atoms_M_and_X": [25, 44], "chosen_for": "being typical", "outcome": "The path has one saddle. The products' lowest form is 0.79 eV under the path's own end.", "over_the_free_gas_and_the_bare_film_eV": {"before the top": {"r²SCAN+rVV10": 1.46, "r²SCAN": 1.55, "rev-vdW-DF2": 1.51, "PBE0-D3(BJ)": 1.32}, "top": {"r²SCAN+rVV10": 3.03, "r²SCAN": 3.13, "rev-vdW-DF2": 3.03, "PBE0-D3(BJ)": 2.98}, "products": {"r²SCAN+rVV10": 1.14, "r²SCAN": 1.23, "rev-vdW-DF2": 1.24, "PBE0-D3(BJ)": 1.1}}, "barrier_eV": {"r²SCAN+rVV10": 1.57, "r²SCAN": 1.57, "rev-vdW-DF2": 1.52, "PBE0-D3(BJ)": 1.66}, "r²SCAN+rVV10": {"zero-point_energies_to_add_eV": {"before the top": 0.22, "top": 0.14, "products": 0.29}, "top's_imaginary_wavenumber_with_the_rest_of_the_film_held_per_cm": 919, "bare_film": {"M's_neighbours_Å": "O 1.64, O 1.64, C 1.87, C 1.92", "X's_neighbours_Å": "Si 1.85, Si 1.91, Si 1.92, Si 2.05", "angles_at_X_from_M_degrees": [100, 110, 113], "distances_Å": {"M–X": 1.92}, "Bader_charges": {"M": 3.01, "X": -2.66}, "gap_at_Γ_eV": {"r²SCAN+rVV10": 5.06, "PBE0-D3(BJ)": 6.71}}, "before the top": {"distances_Å": {"M–X": 1.95, "M–Y": 2.47, "Y–H": 0.74, "X–H": 2.52}, "Bader_charges": {"M": 2.99, "X": -2.63, "Y": -0.11, "H": 0.06}, "Y's_neighbours_Å": "H 0.74", "gap_at_Γ_eV": {"r²SCAN+rVV10": 5.08, "PBE0-D3(BJ)": 6.72}}, "top": {"distances_Å": {"M–X": 2.47, "M–Y": 1.68, "Y–H": 1.0, "X–H": 1.39}, "Bader_charges": {"M": 3.0, "X": -2.34, "Y": -0.45, "H": 0.05}, "other_bonds_changed": {"made": {"Si(M)–H(H)": 1}}, "gap_at_Γ_eV": {"r²SCAN+rVV10": 4.27, "PBE0-D3(BJ)": 5.81}}, "products": {"distances_Å": {"M–X": 3.34, "M–Y": 1.42, "Y–H": 3.14, "X–H": 1.11}, "Bader_charges": {"M": 3.02, "X": -2.02, "Y": -0.69, "H": 0.05}, "Y's_neighbours_Å": "Si 1.42", "gap_at_Γ_eV": {"r²SCAN+rVV10": 4.9, "PBE0-D3(BJ)": 6.59}}, "atoms_about_M_at_the_top_Å": "Si(M) 0.00 0.00 0.00; O 1.08 0.27 1.19; O -1.39 -0.24 0.84; H(H) 0.00 -1.14 -1.23; H(Y) -0.93 -0.79 -1.15; C 0.28 1.49 -1.08; C(X) 1.32 -1.54 -1.42; Si 0.00 2.83 0.22; Si -2.88 0.15 0.31; Si -1.15 1.35 -2.29; Si 2.69 0.53 1.00; O 0.04 -2.96 0.67; C 3.21 0.65 -0.80; C -2.83 1.33 -1.25; Si 3.09 -1.22 -0.60; Si 0.86 -3.20 -0.77; Si 1.06 -0.99 -3.20; C -0.81 -0.32 -3.48; O -2.14 -2.86 -0.52; O 1.89 0.43 -3.29; O 2.42 -3.55 -0.44; Si -1.97 -1.89 -3.49; O 1.61 -2.17 -4.24", "rates": {"25 °C": {"log10_prefactor_per_s": 14.0, "log10_rate_once_there_per_s": -12.5, "log10_rate_at_1_bar_per_s": -46.0, "its_range_over_the_methods": [-47.7, -45.3], "free_energy_of_reaction_eV": 1.75}, "400 °C": {"log10_prefactor_per_s": 13.4, "log10_rate_once_there_per_s": 1.6, "log10_rate_at_1_bar_per_s": -16.9, "its_range_over_the_methods": [-17.6, -16.5], "free_energy_of_reaction_eV": 2.26}, "900 °C": {"log10_prefactor_per_s": 13.1, "log10_rate_once_there_per_s": 6.4, "log10_rate_at_1_bar_per_s": -7.0, "its_range_over_the_methods": [-7.4, -6.8], "free_energy_of_reaction_eV": 2.96}}}}, {"cell": 3, "atoms_M_and_X": [34, 43], "chosen_for": "a low top and low products", "outcome": "The path has one saddle. The products' lowest form is 0.50 eV under the path's own end.", "over_the_free_gas_and_the_bare_film_eV": {"before the top": {"r²SCAN+rVV10": -0.13, "r²SCAN": -0.05, "rev-vdW-DF2": -0.14, "PBE0-D3(BJ)": -0.15}, "top": {"r²SCAN+rVV10": 1.75, "r²SCAN": 1.84, "rev-vdW-DF2": 1.89, "PBE0-D3(BJ)": 1.68}, "products": {"r²SCAN+rVV10": -1.3, "r²SCAN": -1.23, "rev-vdW-DF2": -1.04, "PBE0-D3(BJ)": -1.39}}, "barrier_eV": {"r²SCAN+rVV10": 1.88, "r²SCAN": 1.89, "rev-vdW-DF2": 2.03, "PBE0-D3(BJ)": 1.83}, "r²SCAN+rVV10": {"zero-point_energies_to_add_eV": {"before the top": 0.05, "top": 0.16, "products": 0.3}, "top's_imaginary_wavenumber_with_the_rest_of_the_film_held_per_cm": 493, "bare_film": {"M's_neighbours_Å": "O 1.62, O 1.63, O 1.67, C 1.98", "X's_neighbours_Å": "Si 1.83, Si 1.84, Si 1.89, Si 1.98", "angles_at_X_from_M_degrees": [108, 108, 120], "distances_Å": {"M–X": 1.98}, "Bader_charges": {"M": 3.09, "X": -2.77}, "gap_at_Γ_eV": {"r²SCAN+rVV10": 5.06, "PBE0-D3(BJ)": 6.71}}, "before the top": {"distances_Å": {"M–X": 1.98, "M–Y": 5.73, "Y–H": 0.75, "X–H": 5.29}, "Bader_charges": {"M": 3.09, "X": -2.77, "Y": 0.02, "H": -0.01}, "Y's_neighbours_Å": "H 0.75", "gap_at_Γ_eV": {"r²SCAN+rVV10": 5.08, "PBE0-D3(BJ)": 6.74}}, "top": {"distances_Å": {"M–X": 2.85, "M–Y": 1.84, "Y–H": 0.82, "X–H": 1.97}, "Bader_charges": {"M": 3.14, "X": -2.67, "Y": 0.0, "H": -0.12}, "other_bonds_changed": {"made": {"Si(M)–H(H)": 1}}, "gap_at_Γ_eV": {"r²SCAN+rVV10": 3.65, "PBE0-D3(BJ)": 5.22}}, "products": {"distances_Å": {"M–X": 3.85, "M–Y": 1.45, "Y–H": 3.79, "X–H": 1.1}, "Bader_charges": {"M": 3.12, "X": -2.18, "Y": -0.66, "H": 0.08}, "Y's_neighbours_Å": "Si 1.45", "gap_at_Γ_eV": {"r²SCAN+rVV10": 5.32, "PBE0-D3(BJ)": 6.96}}, "atoms_about_M_at_the_top_Å": "Si(M) 0.00 0.00 0.00; O 0.48 1.00 -1.14; O 0.69 -1.42 -0.24; O -1.57 -0.31 0.30; H(H) 0.29 0.92 1.44; H(Y) -0.50 1.09 1.38; C(X) 2.25 0.81 1.54; Si 0.49 -2.85 0.53; Si 1.97 1.17 -1.89; Si -2.30 -1.71 0.81; O -1.39 2.69 0.00; O 1.03 -1.10 2.69; O 1.23 3.06 0.09; Si 1.98 2.55 1.45; Si 3.61 0.17 0.61; O 3.45 -1.43 0.31; Si 2.14 -0.01 3.10; C 3.58 1.19 -0.94; O -1.37 -0.38 3.62; O 0.88 2.93 2.61; O 1.53 0.91 4.29; O 3.46 3.22 1.25; O 3.44 -0.74 3.73; O 5.17 0.37 1.24", "rates": {"25 °C": {"log10_prefactor_per_s": 9.3, "log10_rate_once_there_per_s": -22.6, "log10_rate_at_1_bar_per_s": -24.7, "its_range_over_the_methods": [-27.0, -23.4], "free_energy_of_reaction_eV": -0.7}, "400 °C": {"log10_prefactor_per_s": 9.7, "log10_rate_once_there_per_s": -4.4, "log10_rate_at_1_bar_per_s": -7.2, "its_range_over_the_methods": [-8.2, -6.6], "free_energy_of_reaction_eV": -0.18}, "900 °C": {"log10_prefactor_per_s": 9.7, "log10_rate_once_there_per_s": 1.6, "log10_rate_at_1_bar_per_s": -1.3, "its_range_over_the_methods": [-1.9, -0.9], "free_energy_of_reaction_eV": 0.53}}}}, {"cell": 3, "atoms_M_and_X": [36, 44], "chosen_for": "a low top", "outcome": "The path has one saddle. The products' lowest form is 0.22 eV under the path's own end.", "over_the_free_gas_and_the_bare_film_eV": {"before the top": {"r²SCAN+rVV10": -0.11, "r²SCAN": -0.03, "rev-vdW-DF2": -0.14, "PBE0-D3(BJ)": -0.14}, "top": {"r²SCAN+rVV10": 1.45, "r²SCAN": 1.55, "rev-vdW-DF2": 1.49, "PBE0-D3(BJ)": 1.44}, "products": {"r²SCAN+rVV10": -0.21, "r²SCAN": -0.12, "rev-vdW-DF2": -0.01, "PBE0-D3(BJ)": -0.29}}, "barrier_eV": {"r²SCAN+rVV10": 1.56, "r²SCAN": 1.58, "rev-vdW-DF2": 1.62, "PBE0-D3(BJ)": 1.57}, "r²SCAN+rVV10": {"zero-point_energies_to_add_eV": {"before the top": 0.02, "top": 0.16, "products": 0.3}, "top's_imaginary_wavenumber_with_the_rest_of_the_film_held_per_cm": 804, "bare_film": {"M's_neighbours_Å": "O 1.62, O 1.69, C 1.89, C 2.05", "X's_neighbours_Å": "Si 1.85, Si 1.91, Si 1.92, Si 2.05", "angles_at_X_from_M_degrees": [100, 101, 113], "distances_Å": {"M–X": 2.05}, "Bader_charges": {"M": 2.95, "X": -2.66}, "gap_at_Γ_eV": {"r²SCAN+rVV10": 5.06, "PBE0-D3(BJ)": 6.71}}, "before the top": {"distances_Å": {"M–X": 2.05, "M–Y": 3.88, "Y–H": 0.75, "X–H": 4.37}, "Bader_charges": {"M": 2.95, "X": -2.66, "Y": 0.01, "H": 0.0}, "Y's_neighbours_Å": "H 0.75", "gap_at_Γ_eV": {"r²SCAN+rVV10": 5.07, "PBE0-D3(BJ)": 6.73}}, "top": {"distances_Å": {"M–X": 2.8, "M–Y": 1.72, "Y–H": 0.88, "X–H": 1.73}, "Bader_charges": {"M": 2.99, "X": -2.55, "Y": -0.29, "H": 0.09}, "other_bonds_changed": {"made": {"Si(M)–H(H)": 1}}, "gap_at_Γ_eV": {"r²SCAN+rVV10": 3.99, "PBE0-D3(BJ)": 5.46}}, "products": {"distances_Å": {"M–X": 3.34, "M–Y": 1.46, "Y–H": 3.54, "X–H": 1.1}, "Bader_charges": {"M": 2.99, "X": -2.13, "Y": -0.65, "H": 0.05}, "Y's_neighbours_Å": "Si 1.46", "gap_at_Γ_eV": {"r²SCAN+rVV10": 5.02, "PBE0-D3(BJ)": 6.68}}, "atoms_about_M_at_the_top_Å": "Si(M) 0.00 0.00 0.00; O 1.35 -0.86 0.00; O -0.24 0.20 1.63; H(Y) -0.15 -0.52 -1.63; H(H) -0.99 -0.46 -1.37; C -0.25 1.82 -0.34; Si -0.83 1.74 1.47; O -1.09 -2.26 -0.07; C(X) -2.64 -0.28 -0.89; Si -2.72 -1.96 -0.27; Si -3.32 1.02 0.25; O 1.46 -2.79 -1.69; O -1.68 1.51 -2.80; Si -2.68 0.19 -2.68; O -3.43 -1.89 1.24; C -3.21 2.66 -0.67; O -2.04 -1.03 -3.65; O -4.84 0.76 0.80", "rates": {"25 °C": {"log10_prefactor_per_s": 7.7, "log10_rate_once_there_per_s": -18.6, "log10_rate_at_1_bar_per_s": -19.6, "its_range_over_the_methods": [-21.3, -19.5], "free_energy_of_reaction_eV": 0.4}, "400 °C": {"log10_prefactor_per_s": 8.0, "log10_rate_once_there_per_s": -3.6, "log10_rate_at_1_bar_per_s": -5.1, "its_range_over_the_methods": [-5.9, -5.0], "free_energy_of_reaction_eV": 0.92}, "900 °C": {"log10_prefactor_per_s": 7.9, "log10_rate_once_there_per_s": 1.3, "log10_rate_at_1_bar_per_s": -0.2, "its_range_over_the_methods": [-0.6, -0.2], "free_energy_of_reaction_eV": 1.64}}}}], "run_times": ["r²SCAN+rVV10 relaxation of the film alone, in VASP, 3 runs (116 atoms): 166 to 203 s each on 16 vCPUs (Intel Xeon).", "a search for the reaction's paths with the learned potential PET-MAD and D3(BJ), 3 runs (118 atoms): 3,249 to 4,007 s each on 8 vCPUs (AMD EPYC).", "r²SCAN+rVV10 search for the saddle and its two sides, in VASP, with the learned potential PET-MAD choosing the steps, 5 runs (118 atoms): 1,748 to 3,022 s each on 16 vCPUs (AMD EPYC, Intel Xeon).", "r²SCAN+rVV10 relaxation of the products, in VASP, with the learned potential PET-MAD choosing the steps, 5 runs (118 atoms): 233 to 368 s each on 16 vCPUs (AMD EPYC, Intel Xeon).", "single points in r²SCAN+rVV10, then rev-vdW-DF2, then r²SCAN, then PBE0-D3(BJ), in VASP, 19 runs (2 to 118 atoms): 162 to 2,057 s each on 16 vCPUs (AMD EPYC, Intel Xeon).", "r²SCAN+rVV10 vibrations of the reacting atoms, by finite differences, in VASP, 20 runs (116 to 118 atoms): 534 to 1,391 s each on 16 vCPUs (AMD EPYC, Intel Xeon).", "r²SCAN+rVV10 single points with no spin, opposed spins and as a triplet, in VASP, 10 runs (118 atoms): 419 to 892 s each on 16 vCPUs (AMD EPYC, Intel Xeon).", "r²SCAN+rVV10 relaxation of the film once the gas is taken out, in VASP, with the learned potential PET-MAD choosing the steps, 5 runs (116 atoms): 159 to 514 s each on 16 vCPUs (AMD EPYC, Intel Xeon).", "r²SCAN+rVV10 relaxation and vibrations of the free gas, in VASP (2 atoms): 198 s on 16 vCPUs (AMD EPYC)."]}